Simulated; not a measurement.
{"formula": "Co5InGa4", "space_group": "P4/mmm", "property": "plasma frequency and Fermi velocity", "method": {"name": "r²SCAN", "program": "The DFT code and BoltzTraP2 26.3.1", "known_error": "In our tests on 28 metals, its plasma frequencies missed the measured ones by 13% in the median and were mostly too high, most of all in the magnets Fe and FeSn, at 1.7 and 2.6 times the measured."}, "notes": ["BoltzTraP2 interpolated the bands from 2580 irreducible k-points. The sums over the Fermi surface are at 300 K, without spin–orbit coupling, averaged over magnetic domains. The plasma frequency is Drude's, unscreened. All electrons are taken to have one mean free path λ, which isn't calculated. Correlations that make electrons heavier are left out.", "These are the figures of the magnetic order that is given, and can change much with that order.", "The remaining notes are on the crystal's structure and ground state.", "r²SCAN puts the magnetic metals Cr, Fe and Co too low in energy beside many of their compounds, so one that has been made can seem unstable, most of all where that element is among its competing phases.", "r²SCAN can give a metal moments that are too large, or that the real one lacks, and can choose the wrong order."], "caution": "The crystal's structure or ground state is in some doubt; see the notes after the results.", "values": {"plasma_frequency_eV": 3.32, "rms_fermi_velocity_1e5_m_per_s": 4.44, "resistivity_times_mean_free_path_1e-16_ohm_m2": 21.4, "lowest_plasma_frequency_eV": 2.96, "highest_plasma_frequency_eV": 3.49, "resistivity_times_mean_free_path_along_best_axis_1e-16_ohm_m2": 19.3, "resistivity_times_mean_free_path_along_worst_axis_1e-16_ohm_m2": 27.7}, "structure": {"cell": {"a": 2.904, "c": 14.683}, "sites": [["Co", "1a", 0, 0, 0], ["Co", "2g", 0, 0, 0.1897], ["Co", "2g", 0, 0, 0.3793], ["In", "1d", 0.5, 0.5, 0.5], ["Ga", "2h", 0.5, 0.5, 0.0958], ["Ga", "2h", 0.5, 0.5, 0.2877]], "relaxed_in": "r²SCAN", "starting_structure": "a calculated one from the Alexandria database"}, "ground_state": {"method": "r²SCAN", "program": "dft", "energy_above_hull_meV_per_atom": 50, "magnetic_order": "antiferromagnetic"}, "notes_on_the_results": {"notes": ["The plasma frequency is 3.49 eV in the ab plane and 2.96 along c, with a root mean square of 3.32. On their own k-mesh, these sums have 0.27 states per eV and atom at the Fermi level.", "The resistivity times λ is 19.3 × 10⁻¹⁶ Ω m² in the ab plane and 27.7 along c, with a harmonic mean of 21.4.", "The remaining notes are on the crystal's structure and ground state.", "In its magnetic order, a distortion strains the crystal by up to 1.7%, which is averaged out in the structure that is given."]}, "run_times": {"this_property": ["r²SCAN single point with band energies, 18 runs (20 atoms, 432 k-points, spin-polarised): from 39 s (bands at 72 k-points) to 1.7 min (bands at 320 k-points) on 16 vCPUs (AMD EPYC), summing to 21 min.", "BoltzTraP2, band interpolation and Boltzmann transport, 5 runs (20 atoms, 22 bands): from 4 s (72 irreducible k-points) to 54 s (2,580 irreducible k-points) on 4 vCPUs (Intel Xeon), summing to 80 s.", "Together these used 5.8 vCPU-hours."]}}